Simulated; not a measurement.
{"formula": "SrDy2O4", "space_group": "Pnma", "property": "band gap under pressure", "method": {"name": "r²SCAN, from cells of slightly less and more volume with the shape and atoms relaxed, at 0 K", "program": "our DFT code", "known_error": "In our tests of r²SCAN on nine mostly stiff crystals without moments, the gap's dE/d ln V was on average 1.0 eV from the measured one and its dE/dP 7 meV per GPa, though a soft crystal's error per GPa can be many times that; none of those tests used our PAW files with 4f in the core."}, "notes": ["With 4f held in the core, the band edges are those of the other electrons, and the real crystal may have a 4f level between them.", "The remaining notes are on the crystal's structure and ground state.", "Dy is calculated as trivalent, with its 4f electrons held in the core, so their moment and levels are left out. Its PAW file is pslibrary's, regenerated with an added f projector that was set by agreement with VASP.", "The gap in r²SCAN is usually too narrow, but the 4f levels that are left out, above all Pr's and Tb's, can really lie inside a wide gap, and make the real one narrower still."], "caution": "Some of these results are doubtful; see the notes after them.", "values": {"gap_slope_with_pressure_meV_per_GPa": -6.2, "gap_slope_with_log_volume_eV": 0.73, "least_direct_gap_slope_with_log_volume_eV": 0.73, "hydrostatic_bulk_modulus_GPa": 118}, "structure": {"cell": {"a": 10.054, "b": 3.409, "c": 11.91}, "sites": [["Sr", "4c", 0.2479, 0.25, 0.1496], ["Dy", "4c", 0.0765, 0.25, 0.8892], ["Dy", "4c", 0.0782, 0.25, 0.3883], ["O", "4c", 0.0739, 0.25, 0.5778], ["O", "4c", 0.2879, 0.25, 0.8247], ["O", "4c", 0.3738, 0.25, 0.5195], ["O", "4c", 0.4861, 0.25, 0.2836]], "relaxed_in": "r²SCAN", "starting_structure": "a calculated one from the Materials Project"}, "ground_state": {"method": "r²SCAN", "program": "our DFT code", "energy_above_hull_meV_per_atom": 0, "band_gap_eV": 4.23, "magnetic_order_without_4f_moments": "none"}, "notes_on_the_results": {"notes": ["With 2% less and more volume (steps of 0.02 in ln V), and the shape and atoms relaxed, the pressure changes by +2.41 and −2.32 GPa, which is a bulk modulus of 118 GPa. Each 1% of volume changes a by 0.51%, b by 0.18% and c by 0.31%.", "The r²SCAN gap changes by −17 meV when squeezed and by +13 meV when stretched, so dE/d ln V is 0.73 eV and dE/dP is −6.2 meV per GPa.", "The gap stays direct, so the least direct gap has nearly the same slope.", "A slope of under 1 eV in the volume is within the method's error, so even its sign is unsure."]}, "run_times": {"this_property": ["Our DFT code, r²SCAN relaxation in a fixed cell, 8 runs (28 atoms, 96 k-points): from 20 s to 34 s (both of those: 5 steps) on 16 vCPUs (AMD EPYC), summing to 3.8 min.", "Our DFT code, r²SCAN single point with band energies, 3 runs (28 atoms, 24 k-points, bands at 36 k-points): 13 s each on 16 vCPUs (AMD EPYC), summing to 39 s.", "Together these used 71 vCPU-minutes."]}}